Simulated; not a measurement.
{"formula": "ScPSe2S2", "space_group": "P-1", "property": "electric field gradients and quadrupole couplings", "method": {"name": "r²SCAN+rVV10", "program": "dft", "known_error": "In our tests on 74 crystals, 83 quadrupole couplings of various elements lay typically 10% from the measured ones, and within 25% four times in five, though small ones can be far off."}, "notes": ["The gradients are for atoms at rest. Vzz is the tensor's principal value of largest size. A coupling is the size of eQVzz/h, for the isotope's tabulated quadrupole moment Q (Stone, IAEA, INDC(NDS)-0833, 2021). A site's number counts its element's sites in the structure's order.", "The remaining notes are on the crystal's structure and ground state.", "The gap in r²SCAN+rVV10 is typically 20 to 30% too narrow, by our tests."], "caution": "The crystal's structure or ground state is in some doubt; see the notes after the results.", "values": {"sites": {"Sc": {"Vzz_1e21_V_per_m2": 1.68, "asymmetry": 0.65, "Vzz_axis": "at 88° to its shortest bond (to S)", "isotope": "45Sc", "quadrupole_coupling_size_MHz": 8.92, "highest_NQR_line_MHz": 1.83}, "P": {"Vzz_1e21_V_per_m2": -1.23, "asymmetry": 0.23}, "Se1": {"Vzz_1e21_V_per_m2": 40.3, "asymmetry": 0.1}, "Se2": {"Vzz_1e21_V_per_m2": 40.9, "asymmetry": 0.22}, "S1": {"Vzz_1e21_V_per_m2": 17.2, "asymmetry": 0.15, "isotope": "33S", "quadrupole_coupling_size_MHz": 28.8, "highest_NQR_line_MHz": 14.4}, "S2": {"Vzz_1e21_V_per_m2": 17.5, "asymmetry": 0.13, "isotope": "33S", "quadrupole_coupling_size_MHz": 29.4, "highest_NQR_line_MHz": 14.7}}}, "structure": {"cell": {"a": 6.383, "b": 6.67, "c": 6.83, "alpha": 82.58, "beta": 88.45, "gamma": 81.6}, "sites": [["Sc", "2i", 0.203, 0.198, 0.0677], ["P", "2i", 0.3126, 0.7703, 0.8135], ["Se", "2i", 0.0793, 0.0497, 0.7362], ["Se", "2i", 0.4077, 0.7773, 0.1217], ["S", "2i", 0.1184, 0.5535, 0.793], ["S", "2i", 0.4242, 0.255, 0.3565]], "relaxed_in": "r²SCAN+rVV10", "starting_structure": "a calculated one from the Open Quantum Materials Database"}, "ground_state": {"method": "r²SCAN+rVV10", "program": "dft", "energy_above_hull_meV_per_atom": 14, "magnetic_order": "none"}, "notes_on_the_results": {"notes": ["The remaining notes are on the crystal's structure and ground state.", "Another structure of this formula, one from OQMD in space group P-1 too but with its atoms arranged differently, lies 9 meV per atom below the crystal."]}, "run_times": {"this_property": ["r²SCAN+rVV10 single point with electric field gradients (12 atoms, 150 k-points): 15 s on 16 vCPUs (Intel Xeon)."]}}